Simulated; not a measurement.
{"material": "amorphous SiO₂/largely crystalline HfO₂ with an oxide layer of Ce, at 10.9×10¹⁴ cations/cm²", "family": "thinner and thicker dipole layers between amorphous silica and largely crystalline hafnia", "design": {"dopant": "Ce", "codopant": null, "share": 50, "cations": 12}, "added_cations_1e14_per_cm2": {"Ce": 10.88}, "method": "Learned potentials made this structure. NEP89 quenched the two films, and PET-MAD relaxed them, and then, with every mass set to 25 u, melted the middle of the stack at 5000 K, held it at 3200 K for 4.5 ps, cooled it to 1400 K in 9 ps and then to 100 K, and relaxed it. r²SCAN at 500 eV (PAW, Γ point, dipole correction) then relaxed it for up to 12 steps, towards 0.12 eV/Å. Atoms tagged 0 stayed where the potentials put them, and those tagged 2 moved as one body. The undoped stacks' and crystalline oxides' values were calculated beforehand in the DFT code, with the same PAW files. A threshold shift is the vacuum step of a blank, which is the same stack with a layer of HfO₂, less this stack's. The blank's layer has as many cations as this one. What HSE06 adds to the blank is taken from a blank with eight. No cell was tested for whether bonds still join the silica to the hafnia.", "check_against_measurements": "At this dose the method failed its check. With La, Al and Y, mean shifts from the blank were 0.37 V off, where predicting no shift gives 0.29, though the three came out in the measured order. From the stack with no layer, which wasn't the check's zero, they were 0.20 V off. The measured values were interpolated or scaled from other doses, and the other elements and quantities are unchecked at this one. No measured shift was compared for Ce.", "limits": "There is no silicon channel, gate metal or fixed charge, and the layer was put at the interface by hand. The potentials have no explicit long-range electrostatics. PET-MAD's energies favour large dipoles more than r²SCAN's do, so it probably exaggerates differences between layers. The slab's free faces can set its gap. The melt's height is fixed by an assumed volume for each oxide, which the added thickness mostly repeats.", "note": "This is one small glass. Its step scatters from glass to glass by 0.6 to 1.2 V, depending on the layer, so only the mean of many is a prediction. A state's shares are as the DFT code divides it among the atoms, and another division would give other shares.", "zero_of_the_shifts": "The blank only adds HfO₂ to HfO₂, which should shift nothing, yet its vacuum step lies 0.41 ± 0.05 V from that of the stack with no layer, for an unknown cause. So the zero of these shifts is unsure by about that much, and those from the blank were mostly more negative than the measured ones.", "threshold_shift_of_all_cells_V": {"mean": -0.742, "standard_error": 0.063, "cells": 125, "mean_from_the_stack_with_no_layer": -0.341}, "left_out_of_the_mean_because": "the gap was under 0.2 eV", "r2SCAN": {"vacuum_step_hafnia_less_silica_eV": -0.083, "slab_gap_eV": 0.049, "highest_filled_state_shares": {"Si": 0.0, "O": 0.95, "Hf": 0.04, "Ce": 0.02}, "lowest_empty_state_shares": {"Si": 0.0, "O": 0.04, "Hf": 0.0, "Ce": 0.96}, "threshold_shift_V": -1.829, "largest_force_left_eV_per_angstrom": 0.113, "dopants": {"Ce": {"effective_coordination_number": 5.4, "oxygen_bond_angstrom": 2.25, "share_of_its_oxygens_on_Si": 0.33, "share_of_its_oxygens_on_Hf": 0.6}}, "Si_O_Si_bridges": 39, "oxygens_on_one_Si": 18, "O_O_bonds": 0}, "structure_from_the_learned_potentials": {"cell_angstrom": [10.5, 10.5, 31.0], "elements": "Si O Si O O O O O O Si O O O O Si Si O Si O Si O O O O Si O Si Si O O Si O O Si Si Si O O O Si O Si O O O Si Si Si Si O O O O O O O O O O O Si Si O O Si O O Si O O O O O O O Hf Hf O O Hf O O O Hf O O Hf O Hf O O Hf O Hf O O Hf Hf O O Hf O O Hf O O O O Hf Hf Hf O O O O O Hf O Hf O O O O O O O O Hf Hf O O O Hf Hf Hf O O O O O O Hf Hf O Ce O Ce O O Ce O O Ce Ce O Ce Ce O O O Ce O O O Ce O O O Ce O O O Ce Ce O O O O O O", "tags": "000101000011010100011110011110011111011001010010000110010001110111100011112121111121212121212111112212112121222211122122222112111221221212221222111111111111111111111111111111111111", "positions_angstrom": [[9.522, 5.212, 6.573], [1.116, 10.161, 7.784], [8.882, 2.516, 6.566], [1.75, 7.379, 17.459], [2.77, 6.05, 5.741], [10.494, 10.369, 14.927], [8.828, 3.955, 5.789], [6.67, 3.954, 9.139], [2.35, 8.626, 5.858], [1.227, 9.735, 6.194], [10.313, 3.747, 14.459], [4.629, 6.801, 14.528], [7.623, 1.512, 6.299], [4.29, 8.171, 10.307], [9.323, 7.994, 6.513], [3.273, 4.682, 9.334], [2.025, 3.406, 5.478], [4.542, 7.228, 9.024], [2.175, 1.933, 7.529], [3.242, 1.204, 14.346], [6.497, 10.238, 10.298], [0.592, 1.645, 9.645], [6.577, 2.83, 16.259], [5.944, 7.46, 8.205], [6.15, 8.318, 6.825], [1.726, 8.731, 13.397], [0.671, 5.104, 14.04], [8.025, 9.986, 9.903], [2.602, 0.065, 9.65], [8.635, 5.38, 7.941], [1.447, 2.0, 6.072], [4.42, 0.872, 10.976], [6.355, 2.385, 10.953], [8.003, 8.236, 12.282], [9.618, 4.05, 11.842], [10.375, 1.181, 11.016], [1.71, 0.561, 5.351], [4.122, 3.472, 10.065], [5.922, 4.849, 11.664], [3.375, 7.465, 6.309], [9.518, 6.581, 5.73], [5.474, 1.644, 16.112], [7.717, 8.217, 6.405], [4.527, 5.711, 9.488], [3.365, 7.484, 7.934], [2.111, 4.739, 6.454], [0.491, 8.959, 12.44], [8.258, 4.146, 8.916], [6.875, 0.624, 7.465], [3.033, 4.495, 7.75], [9.944, 7.774, 8.019], [5.469, 8.72, 18.453], [10.152, 2.537, 11.864], [5.924, 9.937, 6.918], [8.842, 2.826, 8.164], [8.276, 8.52, 10.631], [4.935, 7.755, 5.854], [0.576, 4.932, 6.953], [10.242, 9.147, 5.824], [8.946, 0.547, 10.672], [5.729, 1.142, 10.109], [5.7, 3.793, 10.458], [5.98, 1.523, 8.458], [0.154, 5.179, 12.39], [7.017, 5.218, 12.797], [9.149, 4.499, 10.291], [0.646, 0.054, 11.894], [1.67, 0.915, 8.681], [10.326, 1.927, 6.194], [8.086, 10.448, 8.31], [1.889, 5.248, 9.914], [7.15, 8.424, 16.022], [0.376, 2.174, 16.92], [10.312, 6.06, 20.129], [1.412, 4.697, 25.645], [1.245, 10.18, 20.142], [8.417, 6.142, 24.114], [7.68, 6.64, 12.404], [9.783, 8.437, 16.785], [1.569, 4.993, 20.095], [3.263, 3.668, 16.715], [1.348, 1.064, 21.93], [6.66, 2.306, 23.639], [10.096, 2.379, 21.471], [1.405, 2.253, 25.582], [8.439, 6.636, 21.89], [3.161, 3.549, 25.221], [1.135, 4.796, 18.139], [6.662, 3.556, 25.225], [6.154, 0.3, 15.509], [4.915, 9.947, 25.641], [3.174, 2.38, 21.429], [10.159, 7.549, 23.624], [3.21, 7.66, 21.485], [7.262, 8.95, 20.4], [1.528, 6.316, 21.932], [10.367, 7.574, 21.481], [6.472, 7.527, 21.569], [6.665, 10.276, 23.828], [8.418, 9.954, 25.639], [6.764, 2.424, 21.447], [3.165, 5.02, 23.829], [4.928, 1.154, 21.946], [3.712, 7.659, 18.113], [10.162, 10.275, 23.818], [3.643, 8.773, 16.381], [3.16, 2.299, 23.633], [8.865, 4.178, 16.828], [4.915, 0.89, 24.119], [10.165, 8.803, 25.207], [1.413, 0.887, 24.106], [10.154, 2.303, 23.627], [3.052, 3.526, 19.599], [1.482, 8.84, 21.723], [10.309, 1.165, 19.814], [8.413, 2.261, 25.591], [4.915, 6.138, 24.118], [8.437, 1.233, 22.025], [3.166, 8.801, 25.211], [6.675, 7.554, 23.632], [3.169, 7.547, 23.629], [3.167, 10.272, 23.821], [4.909, 4.699, 25.649], [8.341, 3.8, 21.774], [2.367, 0.836, 15.722], [1.414, 7.506, 25.577], [6.728, 1.189, 19.85], [8.115, 3.605, 15.15], [0.459, 1.832, 14.957], [8.425, 7.51, 25.59], [6.664, 5.026, 23.836], [1.512, 10.32, 18.061], [8.413, 0.894, 24.113], [1.414, 6.133, 24.11], [8.39, 5.142, 20.239], [4.908, 2.256, 25.595], [1.38, 3.57, 21.519], [4.92, 7.507, 25.588], [8.414, 4.704, 25.646], [10.164, 5.02, 23.825], [4.813, 6.373, 22.059], [6.67, 8.804, 25.217], [10.16, 3.55, 25.217], [1.416, 9.947, 25.632], [5.237, 8.742, 14.892], [8.254, 4.1, 12.74], [8.887, 2.174, 18.25], [8.493, 6.542, 18.425], [0.795, 8.147, 11.032], [3.274, 9.715, 11.441], [10.104, 8.86, 19.97], [6.968, 9.057, 13.181], [5.158, 10.287, 19.91], [8.081, 8.62, 18.443], [3.02, 0.991, 19.947], [2.46, 1.965, 17.819], [10.33, 6.077, 17.226], [3.071, 8.838, 19.728], [7.068, 3.693, 19.458], [3.218, 6.264, 19.855], [4.114, 4.922, 15.377], [2.036, 1.957, 13.591], [4.9, 8.851, 21.594], [9.47, 8.614, 12.943], [5.049, 4.68, 19.373], [2.258, 4.965, 14.2], [0.062, 6.251, 14.991], [9.741, 3.583, 19.695], [1.372, 9.125, 16.215], [3.9, 10.386, 13.646], [4.98, 3.565, 21.264], [6.599, 4.886, 14.316], [0.237, 6.662, 9.679], [8.377, 9.957, 15.309], [6.535, 6.135, 20.113], [8.362, 0.228, 17.49], [8.788, 1.746, 14.89], [4.474, 2.18, 14.861], [4.64, 1.368, 17.483], [4.642, 5.951, 17.511]]}, "structure_after_r2SCAN": {"cell_angstrom": [10.5, 10.5, 31.0], "elements": "Si O Si O O O O O O Si O O O O Si Si O Si O Si O O O O Si O Si Si O O Si O O Si Si Si O O O Si O Si O O O Si Si Si Si O O O O O O O O O O O Si Si O O Si O O Si O O O O O O O Hf Hf O O Hf O O O Hf O O Hf O Hf O O Hf O Hf O O Hf Hf O O Hf O O Hf O O O O Hf Hf Hf O O O O O Hf O Hf O O O O O O O O Hf Hf O O O Hf Hf Hf O O O O O O Hf Hf O Ce O Ce O O Ce O O Ce Ce O Ce Ce O O O Ce O O O Ce O O O Ce O O O Ce Ce O O O O O O", "tags": "000101000011010100011110011110011111011001010010000110010001110111100011112121111121212121212111112212112121222211122122222112111221221212221222111111111111111111111111111111111111", "positions_angstrom": [[9.522, 5.212, 6.573], [1.116, 10.161, 7.784], [8.882, 2.516, 6.566], [1.894, 7.501, 17.051], [2.77, 6.05, 5.741], [10.663, 10.558, 14.425], [8.828, 3.955, 5.789], [6.67, 3.954, 9.139], [2.35, 8.626, 5.858], [1.227, 9.735, 6.194], [10.427, 3.944, 14.038], [4.766, 7.024, 14.027], [7.623, 1.512, 6.299], [4.332, 8.158, 10.3], [9.323, 7.994, 6.513], [3.276, 4.69, 9.322], [2.025, 3.406, 5.478], [4.542, 7.228, 9.024], [2.175, 1.933, 7.529], [3.411, 1.407, 14.013], [6.499, 10.26, 10.309], [0.567, 1.688, 9.57], [6.758, 2.93, 16.022], [5.944, 7.46, 8.205], [6.15, 8.318, 6.825], [1.829, 8.781, 13.183], [0.788, 5.323, 13.717], [8.028, 10.055, 9.892], [2.583, 0.059, 9.641], [8.635, 5.38, 7.941], [1.447, 2.0, 6.072], [4.381, 0.942, 10.876], [6.346, 2.405, 10.96], [8.081, 8.289, 12.147], [9.681, 4.107, 11.802], [10.363, 1.237, 10.94], [1.71, 0.561, 5.351], [4.104, 3.486, 10.061], [5.894, 4.899, 11.614], [3.375, 7.465, 6.309], [9.518, 6.581, 5.73], [5.627, 1.783, 15.794], [7.717, 8.217, 6.405], [4.53, 5.707, 9.466], [3.365, 7.484, 7.934], [2.111, 4.739, 6.454], [0.529, 9.013, 12.312], [8.258, 4.146, 8.916], [6.875, 0.624, 7.465], [3.033, 4.495, 7.75], [9.944, 7.774, 8.019], [5.592, 8.929, 17.94], [10.213, 2.588, 11.821], [5.924, 9.937, 6.918], [8.842, 2.826, 8.164], [8.372, 8.579, 10.52], [4.935, 7.755, 5.854], [0.576, 4.932, 6.953], [10.242, 9.147, 5.824], [8.892, 0.665, 10.669], [5.734, 1.164, 10.096], [5.682, 3.799, 10.445], [5.98, 1.523, 8.458], [0.182, 5.374, 12.081], [7.033, 5.334, 12.662], [9.189, 4.494, 10.236], [0.644, 0.066, 11.731], [1.67, 0.915, 8.681], [10.326, 1.927, 6.194], [8.086, 10.448, 8.31], [1.884, 5.302, 9.862], [7.37, 8.573, 15.727], [0.513, 2.364, 16.467], [10.509, 6.25, 19.605], [1.592, 4.894, 25.155], [1.416, 10.381, 19.729], [8.597, 6.339, 23.625], [7.736, 6.705, 12.193], [9.958, 8.654, 16.376], [1.78, 5.188, 19.662], [3.721, 3.872, 16.499], [1.521, 1.26, 21.455], [6.84, 2.503, 23.149], [10.277, 2.596, 21.02], [1.585, 2.451, 25.092], [8.612, 6.853, 21.369], [3.34, 3.746, 24.731], [1.355, 4.858, 17.714], [6.842, 3.753, 24.735], [6.332, 0.463, 15.16], [5.095, 10.145, 25.151], [3.379, 2.582, 20.978], [10.338, 7.746, 23.134], [3.388, 7.876, 21.033], [7.385, 9.182, 19.92], [1.715, 6.51, 21.431], [10.545, 7.759, 20.996], [6.623, 7.743, 21.09], [6.845, 10.473, 23.338], [8.598, 10.151, 25.149], [6.952, 2.638, 20.979], [3.345, 5.217, 23.339], [5.12, 1.361, 21.442], [3.824, 7.867, 17.724], [10.341, 10.472, 23.328], [3.696, 8.974, 16.002], [3.34, 2.496, 23.143], [9.056, 4.34, 16.485], [5.095, 1.088, 23.629], [10.345, 9.0, 24.717], [1.592, 1.085, 23.616], [10.333, 2.5, 23.138], [3.253, 3.735, 19.197], [1.642, 9.034, 21.287], [10.5, 1.384, 19.344], [8.593, 2.458, 25.101], [5.095, 6.336, 23.628], [8.625, 1.434, 21.52], [3.346, 8.998, 24.721], [6.855, 7.751, 23.143], [3.348, 7.745, 23.139], [3.347, 10.469, 23.331], [5.089, 4.897, 25.159], [8.516, 4.019, 21.322], [2.484, 1.116, 15.352], [1.594, 7.703, 25.087], [6.951, 1.423, 19.347], [8.216, 3.748, 14.89], [0.613, 2.005, 14.527], [8.604, 7.707, 25.1], [6.844, 5.224, 23.346], [1.668, 10.547, 17.645], [8.592, 1.092, 23.623], [1.594, 6.331, 23.621], [8.545, 5.364, 19.772], [5.088, 2.454, 25.105], [1.556, 3.773, 21.066], [5.1, 7.704, 25.098], [8.594, 4.902, 25.156], [10.343, 5.218, 23.335], [4.984, 6.586, 21.571], [6.85, 9.001, 24.727], [10.34, 3.747, 24.727], [1.596, 10.145, 25.142], [5.424, 8.876, 14.749], [8.264, 4.199, 12.607], [9.018, 2.334, 17.877], [8.652, 6.694, 17.979], [0.78, 8.142, 10.914], [3.34, 9.728, 11.426], [10.269, 9.057, 19.514], [7.073, 9.187, 12.972], [5.314, 10.53, 19.405], [8.22, 8.796, 18.001], [3.183, 1.209, 19.496], [2.575, 2.23, 17.444], [10.502, 6.218, 16.892], [3.193, 9.059, 19.284], [7.239, 3.912, 19.004], [3.434, 6.462, 19.371], [4.271, 5.194, 15.031], [2.243, 2.102, 13.149], [5.057, 9.068, 21.095], [9.542, 8.613, 12.839], [5.232, 4.851, 18.846], [2.359, 5.136, 13.866], [0.163, 6.467, 14.63], [9.88, 3.774, 19.249], [1.479, 9.33, 15.85], [4.019, 10.497, 13.46], [5.178, 3.774, 20.779], [6.679, 5.086, 14.205], [0.198, 6.622, 9.677], [8.546, 10.162, 14.92], [6.677, 6.356, 19.616], [8.532, 0.378, 17.046], [8.937, 1.93, 14.553], [4.668, 2.345, 14.518], [4.77, 1.438, 17.125], [4.844, 6.267, 16.966]]}, "run_times": ["melt and quench of 2 cells with the learned potential PET-MAD, 64 runs (180 atoms): 2,544 to 5,465 s each on 4 vCPUs (AMD EPYC, Intel Xeon).", "r²SCAN relaxation, 127 runs (180 atoms): 558 to 12,392 s each on 16 vCPUs (AMD EPYC, Intel Xeon).", "HSE06 single point, 4 runs (180 atoms): 775 to 987 s each on 16 vCPUs (AMD EPYC, Intel Xeon)."]}